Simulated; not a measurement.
{"formula": "RhTaO4", "space_group": "I4_1md", "property": "effective masses", "method": {"name": "r²SCAN without spin–orbit coupling or phonons, as the bare bands' conductivity masses, averaged over each edge's carriers at 300 K", "program": "The DFT code and BoltzTraP2 26.3.1", "known_error": "We have no test on the edges of a gap that may lie between d levels, whose masses depend strongly on the functional."}, "notes": ["A carrier's mass is the harmonic mean over directions.", "The distance to the next band is the least at one k-point, among the states within 0.1 eV of the edge.", "Coordinates of k are in the reciprocal axes of the conventional cell.", "The remaining notes are on the crystal's structure and ground state.", "In our tests on compounds of Rh, Ir, Pd, Pt or Au with oxygen or a halogen, the gap in r²SCAN was typically 30 to 50% narrower than HSE06's, which may itself be too wide."], "caution": "Some of these results are doubtful; see the notes after them.", "structure": {"cell": {"a": 6.681, "c": 6.031}, "sites": [["Rh", "4a", 0, 0, 0], ["Ta", "4a", 0, 0, 0.4871], ["O", "8b", 0, 0.1972, 0.7416], ["O", "8b", 0, 0.2016, 0.2599]], "relaxed_in": "r²SCAN", "starting_structure": "a calculated one from the Materials Project"}, "values": {"electron_mass_mₑ": 2.3, "electron_masses_by_direction_mₑ": {"in the ab plane": 3.4, "along c": 1.4}, "electron_density_of_states_mass_mₑ": 3.8, "effective_density_of_conduction_states_at_300_K_per_cm3": 1.9e+20, "conduction_bottom_at": "near k = (0, 0, 0.8)", "distance_to_the_next_conduction_band_eV": 0.26, "hole_mass_mₑ": 1.6, "hole_masses_by_direction_mₑ": {"in the ab plane": 1.7, "along c": 1.5}, "hole_density_of_states_mass_mₑ": 2.5, "effective_density_of_valence_states_at_300_K_per_cm3": 9.7e+19, "valence_top_at": "near k = (0, 0, 0.67)", "distance_to_the_next_valence_band_eV": 0.45}, "ground_state": {"method": "r²SCAN", "program": "dft", "energy_above_hull_meV_per_atom": 12, "magnetic_order": "none"}, "notes_on_the_results": {"notes": ["The gap of these bands, 1.34 eV, is well under HSE06's with spin–orbit coupling, 2.73, but HSE06 can overstate the gaps of such compounds, so either may be the nearer.", "The remaining notes are on the crystal's structure and ground state.", "The crystal lies 12 meV per atom above another structure of this formula, one from our own calculations in space group P-42_1m."]}, "run_times": {"this_property": ["r²SCAN single point with band energies, 3 runs (12 atoms, 4×4×4 k-mesh): from 8 s (bands at 1 k-point) to 16 s (bands at 91 k-points) on 4 vCPUs (AMD EPYC), summing to 33 s.", "r²SCAN single point with band energies, 4 runs (12 atoms, 4×4×4 k-mesh): from 12 s (bands at 187 k-points) to 14 s (bands at 320 k-points) on 16 vCPUs (AMD EPYC), summing to 50 s.", "BoltzTraP2, band interpolation and Boltzmann transport (12 atoms, 4 bands, 502 irreducible k-points): 23 s on 4 vCPUs (AMD EPYC).", "Together these used 17 vCPU-minutes."]}}